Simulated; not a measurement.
{"formula": "BaPdBr5", "space_group": "C2/c", "property": "optical response and colour of a metal", "method": {"name": "r²SCAN+rVV10", "program": "dft", "known_error": "In our tests on 21 metals, its reflectance near 633 nm missed the measured one by 4 percentage points in the median, but by 19 to 28 in copper, TiN and AuAl₂, and in an earlier test by 38 in VN."}, "notes": ["The spectrum is that of independent particles, without local fields or spin–orbit coupling. The free electrons' damping isn't calculated, but taken as 0.1 eV. The transitions between bands are smeared by 0.1 eV, and their lifetimes, which would smooth peaks and dips, are left out.", "A reflectance is a flat surface's at normal incidence, and the colour is that of its mirror reflection in daylight. They and ε are means over polarisations. The film is free-standing and has that mean ε, and the sunlight is AM1.5G. The sphere is far smaller than the wavelength, and a value for a range is a mean over photon energy. The dip is the lowest clear local minimum from 390 to 750 nm, and its place is only rough.", "The lowest plasmon is taken as the first energy at which ε₁ rises through zero with an ε₂ under 2, or under 5 if that zero is sharp. The strongest peak of energy loss can lie far higher."], "caution": "Some of these results are doubtful; see the notes after them.", "values": {"unscreened_plasma_energy_of_free_electrons_eV": 2.03, "least_unscreened_plasma_energy_over_polarisations_eV": 0.14, "polarisation_of_plasmon_and_onset": "in the direction in which the crystal conducts best", "lowest_plasmon_eV": 2.13, "interband_onset_eV": null, "width_of_clear_window_above_plasmon_eV": 0.0, "reflectance_percent": {"450 nm": 11, "550 nm": 33, "633 nm": 31, "650 nm": 31}, "permittivity_at_633_nm": {"ε1": 6.9, "ε2": 3.3}, "dip_in_reflectance": {"wavelength_nm": 440, "reflectance_percent": 11}, "interband_ε2": {"0.5 eV": 0.81, "0.75 eV": 1.6, "1 eV": 1.5, "1.25 eV": 1.6, "1.5 eV": 2.2, "2 eV": 3.7, "3 eV": 3.2, "5 eV": 0.54}, "colour_CIELAB": {"L*": 62, "a*": -10, "b*": 29, "C*": 31}, "sunlight_absorbed_by_an_opaque_piece_percent": 67, "daylight_through_a_10_nm_film_percent": 52, "width_of_hyperbolic_range_eV": 1.46, "absorption_of_a_small_sphere_in_water_um2_per_um3": {"400 to 700 nm": 18, "700 to 1350 nm": 14}, "mean_interband_ε2_from_800_to_2500_nm": 1.6}, "structure": {"cell": {"a": 11.764, "b": 6.86, "c": 10.997, "beta": 113.56}, "sites": [["Ba", "4e", 0, 0.4833, 0.25], ["Pd", "4a", 0, 0, 0], ["Br", "4e", 0, 0.9722, 0.25], ["Br", "8f", 0.1237, 0.3017, 0.5483], ["Br", "8f", 0.1873, 0.1979, 0.115]], "relaxed_in": "r²SCAN+rVV10", "starting_structure": "a calculated one from the Alexandria database"}, "ground_state": {"method": "r²SCAN+rVV10", "program": "dft", "energy_above_hull_meV_per_atom": 31, "magnetic_order": "none"}, "notes_on_the_results": {"notes": ["The free electrons' plasma energy is 2.03 eV (3.5 along c, 0.2 along b and 0.1 perpendicular to the bc plane). The plasmon is given for light polarised in the direction in which the crystal conducts best. With the transitions between bands, the lowest plasmon lies at 2.13 eV, where that polarisation's ε₁ rises through zero and ε₂, with the free electrons' part, is 1.9.", "Up to 8 eV, the mean ε₂ of the transitions between bands has local peaks of 9.2 at 2.2 eV, 3.4 at 3.1 eV, 3.2 at 4.2 eV and 4.4 at 6.7 eV. For light polarised in the direction in which the crystal conducts best, the ε₂ of the transitions between bands is already over 1 at 0.3 eV, the lowest energy that is looked at, so no onset is given. But it falls under 1 higher up. Counting only energies below 5 eV, it stays there longest from 2.61 eV, and that stretch ends at 5.39 eV. It is over 1 at the plasmon, so no clear window, in which it would stay under 1, opens there.", "At 633 nm, by axis, ε is −0.79 + 1.7i at 8° from c, 10 + 3.4i nearly perpendicular to the bc plane and 11 + 4.8i along b. Depending on the polarisation, the reflectance runs from 29 to 32%, a contrast of 3 points.", "Between 0.5 and 5 eV, a small sphere of it in water absorbs with its most prominent peak at 4.45 eV, where its cross-section for each volume is 34 μm² per μm³ and ε is 0.87 + 4.7i for the polarisation that absorbs most. The sphere's plasmon needs ε₁ near −3.5 and a small ε₂.", "From 0.3 eV, the lowest energy that is looked at, to 1.76 eV the crystal is hyperbolic: ε₁ is negative for one polarisation and positive for another, and in both larger in size than ε₂. The loss matters least at 0.48 eV, where ε is −61 + 12i along c and 7.8 + 0.27i along b. Its upper end is set by the negative ε₁, and just beyond it ε is −1.8 + 1.8i at 7° from c.", "Its free electrons move almost only along one direction. Such a metal often opens a gap by a Peierls distortion, which needs a larger cell or less symmetry than the relaxation allows.", "The remaining notes are on the crystal's structure and ground state.", "The crystal's relaxation moved far from the starting structure.", "The crystal's strongest bonds, judged by their lengths, formed layers before its relaxation, and now form a three-dimensional network.", "The ground state's bands, in r²SCAN+rVV10, touch or overlap only slightly, and that functional can close a real gap."]}, "run_times": {"this_property": ["r²SCAN+rVV10 single point with independent-particle optics (14 atoms, 75 k-points, 193 bands, k·p interpolation between the k-points): 48 s on 16 vCPUs (Intel Xeon)."]}}